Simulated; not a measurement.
{"formula": "CaIrP", "space_group": "Pmc2_1", "property": "Mössbauer parameters", "of": {"nucleus": "193Ir"}, "method": {"name": "r²SCAN", "program": "dft", "known_error": "These runs use's own PAW data, which differ from the ground state's."}, "notes": ["Spin–orbit coupling is left out, which can move the gradients at and beside Ir. In our tests it moved some heavy elements' by next to nothing, and Bi's in Bi₂Se₃ by over half."], "structure": {"cell": {"a": 4.406, "b": 8.091, "c": 6.523}, "sites": [["Ca", "2a", 0, 0.0944, 0], ["Ca", "2a", 0, 0.3705, 0.4496], ["Ir", "2b", 0.5, 0.1537, 0.6878], ["Ir", "2b", 0.5, 0.3396, 0.0846], ["P", "2b", 0.5, 0.1202, 0.3277], ["P", "2b", 0.5, 0.4224, 0.7576]], "relaxed_in": "r²SCAN", "starting_structure": "a calculated one from the Alexandria database"}, "values": {"sites": {"Ir1": {"isomer_shift_mm_per_s": 0.55, "quadrupole_splitting_mm_per_s": 5.62, "Vzz_1e21_V_per_m2": 34.2, "asymmetry": 0.64, "Vzz_axis": "along a"}, "Ir2": {"isomer_shift_mm_per_s": 0.78, "quadrupole_splitting_mm_per_s": 6.2, "Vzz_1e21_V_per_m2": 36.5, "asymmetry": 0.79, "Vzz_axis": "along a"}}, "mean_isomer_shift_mm_per_s": 0.67}, "ground_state": {"method": "r²SCAN", "program": "dft", "energy_above_hull_meV_per_atom": 60, "magnetic_order": "none"}, "notes_on_the_results": {"notes": ["The parameters are for atoms at rest. Velocities are for the γ ray of 73 keV. The splitting has the sign of eQVzz, for the ground level's tabulated quadrupole moment Q of +751 mb (Stone, IAEA, INDC(NDS)-0833, 2021). A site's number counts its element's sites in the structure's order.", "By Löwdin's projections in the DFT code, Ir1's d orbitals hold 8.15 electrons, and dxy + dx²−y² − (dxz + dyz)/2 − dz² is −0.32, with z along the axis of Vzz; Ir2's d orbitals hold 8.14 electrons, and dxy + dx²−y² − (dxz + dyz)/2 − dz² is −0.23, with z along the axis of Vzz. These counts move charge from anions to cations, so they compare only between sites with like neighbours, and to about 0.03 electron. A positive imbalance makes Vzz more positive, but uneven p orbitals, which aren't counted, often outweigh it.", "The isomer shift is against Ir metal, from the density at the nucleus by a straight line that is fitted to the measured shifts of 7 sites. So few sites make the known error itself unsure, and five of them are complex ions, which we calculated in salts of our own choice.", "The remaining notes are on the crystal's structure and ground state.", "The crystal lies 60 meV per atom above another structure of this formula, one built by analogy with a form of SrIrP, in space group P2_13."]}, "run_times": {"this_property": ["r²SCAN single point with electric field gradients (12 atoms, 792 k-points): 2.2 min on 4 vCPUs (Intel Xeon).", "r²SCAN single point with electric field gradients on a coarser k-mesh as a check (12 atoms, 400 k-points): 88 s on 4 vCPUs (Intel Xeon).", "r²SCAN single point (12 atoms, 360 k-points): 80 s on 4 vCPUs (Intel Xeon).", "Together these used 20 vCPU-minutes."]}}